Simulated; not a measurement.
{"formula": "YMgPd4In2", "space_group": "R-3m", "property": "plasma frequency and Fermi velocity", "method": {"name": "r²SCAN", "program": "The DFT code and BoltzTraP2 26.3.1", "known_error": "In our tests on 28 metals, its plasma frequencies missed the measured ones by 13% in the median and were mostly too high, most of all in the magnets Fe and FeSn, at 1.7 and 2.6 times the measured."}, "notes": ["BoltzTraP2 interpolated the bands from 1030 irreducible k-points. The sums over the Fermi surface are at 300 K, without spin–orbit coupling. The plasma frequency is Drude's, unscreened. All electrons are taken to have one mean free path λ, which isn't calculated. Correlations that make electrons heavier are left out."], "values": {"plasma_frequency_eV": 5.34, "rms_fermi_velocity_1e5_m_per_s": 7.93, "resistivity_times_mean_free_path_1e-16_ohm_m2": 14.3, "lowest_plasma_frequency_eV": 4.33, "highest_plasma_frequency_eV": 5.78, "resistivity_times_mean_free_path_along_best_axis_1e-16_ohm_m2": 12.4, "resistivity_times_mean_free_path_along_worst_axis_1e-16_ohm_m2": 20.4}, "structure": {"cell": {"a": 4.665, "c": 22.88}, "sites": [["Y", "3a", 0, 0, 0], ["Mg", "3b", 0, 0, 0.5], ["Pd", "6c", 0, 0, 0.1266], ["Pd", "6c", 0, 0, 0.3818], ["In", "6c", 0, 0, 0.2478]], "relaxed_in": "r²SCAN", "starting_structure": "a calculated one from the Alexandria database"}, "ground_state": {"method": "r²SCAN", "program": "dft", "energy_above_hull_meV_per_atom": 18, "magnetic_order": "none"}, "notes_on_the_results": {"notes": ["The plasma frequency is 5.78 eV in the ab plane and 4.33 along c, with a root mean square of 5.34. On their own k-mesh, these sums have 0.31 states per eV and atom at the Fermi level.", "The resistivity times λ is 12.4 × 10⁻¹⁶ Ω m² in the ab plane and 20.4 along c, with a harmonic mean of 14.3."]}, "run_times": {"this_property": ["r²SCAN single point with band energies, 2 runs (8 atoms, 338 k-points): 15 s (bands at 58 k-points) and 22 s (bands at 144 k-points) on 4 vCPUs (AMD EPYC).", "r²SCAN single point with band energies, 5 runs (8 atoms, 338 k-points): from 13 s (bands at 396 k-points) to 21 s (bands at 1,030 k-points) on 16 vCPUs (AMD EPYC), summing to 79 s.", "BoltzTraP2, band interpolation and Boltzmann transport, 4 runs (8 atoms, 5 bands): from 7 s (58 irreducible k-points) to 12 s (1,030 irreducible k-points) on 4 vCPUs (AMD EPYC), summing to 33 s.", "Together these used 26 vCPU-minutes."]}}